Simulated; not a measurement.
{"material": "amorphous Sb₃₈S₆₂", "family": "infrared chalcogenide glasses", "design": {"base": "S", "second": "Sb", "second_percent": 38, "third": null, "third_percent": 0, "fourth": null, "fourth_percent": 0}, "nominal_atomic_percent": {"S": 62.0, "Sb": 38.0}, "method": "A learned potential (a NEP) made 4 melts of about 100 atoms at 1400 K. The DFT code then cooled them on r²SCAN+rVV10's own forces, from 1200 to 300 K at 14 K/ps under 0.3 GPa, at Γ, with large-core PAW datasets, a cutoff of 300 eV, a smearing of 0.15 eV, steps of 7 fs and a loose convergence of the electrons. It then relaxed the atoms and the volume at 0 K, with its usual datasets. The load was chosen to bring six trial glasses near their measured densities when a learned potential cooled them. So fast a quench leaves more disorder than a real glass has, and the composition may really crystallise or unmix. The DFT code calculated the cells in r²SCAN+rVV10 at Γ, without spin. A cell counts as relaxed if no force is over 0.15 eV/Å. A learned potential proposes how the ions follow a strain or a field, and directions in which it slides are pinned. That can leave one cell's modulus a fifth too high. The moduli are Voigt's averages, an upper bound. Neighbours are counted within 0.4 Å of the sum of their covalent radii but not across four-membered rings, and their means are over the atoms. The mean bond length averages each kind of bond's median. The formation energy is from the elements' crystals, in the same build and at the same cutoff but on their own k-meshes, with no correction. The electrons' responses are plain r²SCAN's. ε∞ and the Born charges are by perturbation theory, on a shifted 2×2×2 mesh. The spectrum is the DFT code's, of independent electrons on a 2×2×2 mesh, with the empty bands raised by HSE06's shift. Tauc's line is fitted where α is 100,000 to 400,000 per cm. The index is at 1550 nm, from that spectrum alone. The index leaves out the defects' absorption, below the Tauc gap or under 0.25 eV in r²SCAN. From that cut up to the foot of the range of Tauc's fit, or to 0.2 eV above the cut if that is higher, ε₂ is capped by a curve of Tauc's form, (1 − cut/E)², which is scaled to meet the spectrum there, so that ε₂ falls to zero with no step. That shape is a choice. The index's standard error holds the cut and the cap still. A nearly gapless cell's index can be a fifth from the others'. In plain r²SCAN the mean gap of the cells is 1.68 eV at Γ, but 1.57 eV on the spectrum's mesh, so a gap at Γ can overstate a cell's band gap.", "check_against_measurements": "None of these values has been checked against measurements.", "density_g_per_cm3": {"mean": 3.831, "standard_error": 0.04, "cells": 4}, "youngs_modulus_gpa": null, "refractive_index": {"mean": 2.62, "standard_error": 0.032, "cells": 4}, "static_dielectric_constant": {"mean": 15.739, "standard_error": 1.209, "cells": 4}, "tauc_gap_ev": {"mean": 2.031, "standard_error": 0.038, "cells": 4}, "mean_coordination": {"mean": 2.395, "standard_error": 0.01, "cells": 4}, "mean_bond_length_angstrom": {"mean": 2.464, "standard_error": 0.004, "cells": 4}, "formation_energy_ev_per_atom": {"mean": -0.199, "standard_error": 0.002, "cells": 4}, "reuss_lower_bound_on_youngs_modulus_gpa": null, "neighbours": {"S": {"S": {"number": 0.202, "median_distance_angstrom": 2.056}, "Sb": {"number": 1.81, "median_distance_angstrom": 2.481}}, "Sb": {"S": {"number": 2.954, "median_distance_angstrom": 2.481}, "Sb": {"number": 0.066, "median_distance_angstrom": 2.947}}}, "spectrum": {"note": "Near and below the gap it includes the defect states that so fast a quench leaves. There one cell's transition can dominate, and so coarse a mesh can exaggerate it.", "photon_energy_ev": [1.0, 1.5, 2.0, 2.5, 3.0, 3.5, 4.0, 4.5, 5.0], "epsilon_2": [0.0, 0.0, 0.127, 1.511, 4.632, 7.435, 9.37, 10.173, 9.911]}, "each_cells_hse06_gap_between_levels_at_gamma_ev": [2.147, 2.226, 2.2, 2.017], "hse06_shift_of_the_spectrum_ev": 0.488, "each_cells_refractive_index": [2.527, 2.635, 2.644, 2.673], "notes_on_the_results": {"why_null": "Values of youngs_modulus_gpa and reuss_lower_bound_on_youngs_modulus_gpa that aren't known to be sound are left out.", "remarks": ["HSE06's highest filled and lowest empty levels at Γ may be a defect's.", "HSE06's shift is how much further apart it puts the six levels on each side of the gap, on average, than r²SCAN does.", "Tauc's line is fitted to the cells' mean r²SCAN spectrum of independent electrons, raised by HSE06's shift, where α is 100,000 to 400,000 cm⁻¹.", "The cells that have a spectrum have a mean density of 3.831 g/cm³.", "The index depends on the place and the shape of its cut. With a linear ramp from 0.2 eV below the cut to 0.2 eV above it, in place of the cap, it would be 2.627."]}, "run_times": ["melt and quench on a learned NEP in LAMMPS, and an anneal on PET-MAD-S 1.6, of which only 4 hot melts are used here, 6 runs (100 atoms): 754 to 1,293 s each on 4 vCPUs (AMD EPYC, Intel Xeon).", "r²SCAN+rVV10 dynamics in the DFT code, for one of a quench's four stages, 16 runs (100 atoms): 194 to 413 s each on one H200.", "r²SCAN+rVV10 relaxation, 4 runs (100 atoms): 62 to 109 s each on 8 vCPUs (AMD EPYC).", "r²SCAN+rVV10 elastic constants in the DFT code, with the ions' moves proposed by the learned potential PET-MAD-S 1.6, 4 runs (100 atoms): 120 to 352 s each on 16 vCPUs (AMD EPYC, Intel Xeon).", "r²SCAN optical spectrum and HSE06 levels in the DFT code, 4 runs (100 atoms): 75 to 288 s each on 16 vCPUs (AMD EPYC, Intel Xeon).", "r²SCAN response to a field in the DFT code, 4 runs (100 atoms): 200 to 655 s each on 16 vCPUs (AMD EPYC, Intel Xeon).", "r²SCAN+rVV10 force constants in the DFT code, along moves proposed by the learned potential PET-MAD-S 1.6, 4 runs (100 atoms): 98 to 338 s each on 16 vCPUs (AMD EPYC, Intel Xeon)."]}